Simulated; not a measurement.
{"formula": "La2MgTiO6", "space_group": "P2_1/c", "property": "the electronic and static permittivities, Born charges and optical vibrations at Γ", "method": {"name": "the dielectric response, starting from the crystal as relaxed in r²SCAN+rVV10", "program": "our DFT code", "run_in": "r²SCAN+rVV10", "as_run": ["Our DFT code calculated the response to a field by perturbation theory in r²SCAN, and the vibrations at Γ from displacements in r²SCAN+rVV10, for the relaxed crystal."], "by_quantity": ["birefringence: r²SCAN, of the electrons alone, at long wavelengths; in size", "electronic permittivity: r²SCAN", "refractive index: r²SCAN, of the electrons alone, at long wavelengths"], "in_general": "Perturbation theory gives the electronic permittivity and, except in most magnets, the Born charges. Where it can't take the ground state's functional, another stands in. Harmonic vibrations give the ions' part. Against measurements, r²SCAN's electronic permittivity was typically 5% off (HSE06's 2%), at worst 31% high or 66% low, and the top frequency 3%. Across 120 crystals, r²SCAN's static permittivity was typically 4% off below 20, and 21% above. Our DFT code gives the electrons' response and force constants. A repeat uses VASP. Our own scripts take slopes where runs give only forces or Berry phases, impose symmetry and sum rules, find the modes, and apply Gonze and Lee's formulas."}, "notes": ["Our DFT code calculated the response to a field by perturbation theory in r²SCAN, and the vibrations at Γ from displacements in r²SCAN+rVV10, for the relaxed crystal."], "values": {"electronic_permittivity": "4.82 (in r²SCAN)", "static_permittivity": 30.7, "refractive_index": "2.196 (in r²SCAN)", "birefringence": "0.032 (in r²SCAN)", "lowest_optical_vibration_at_Γ_in_cm⁻¹": 85, "highest_vibration_at_Γ_without_the_longitudinal_shift_in_cm⁻¹": 722, "highest_vibration_at_Γ_with_the_longitudinal_shift_in_cm⁻¹": 722}, "structure": {"cell": {"a": 5.545, "b": 5.562, "c": 9.595, "beta": 125.22}, "sites": [["La", "4e", 0.2557, 0.0304, 0.7495], ["Mg", "2a", 0, 0, 0], ["Ti", "2d", 0.5, 0, 0.5], ["O", "4e", 0.1805, 0.0156, 0.2566], ["O", "4e", 0.2632, 0.7099, 0.0397], ["O", "4e", 0.3317, 0.2216, 0.041]], "relaxed_in": "r²SCAN+rVV10", "starting_structure": "a measured one from the Crystallography Open Database"}, "notes_on_the_results": {"notes": ["Electronic permittivity ε∞, with the ions held: 4.79 along b, and from 4.77 to 4.91 in the plane of a and c, with a mean of 4.82. Well below the gap and above the vibrations, the mean gives a refractive index of 2.196, and the birefringence is 0.032.", "Born charges in e, as means over directions: La +4.28, Mg +2.42, Ti +5.09, O1 −2.69 (principal values −3.42, −2.56 and −2.08), O2 −2.66 (principal values −3.32, −2.38 and −2.29), O3 −2.68 (principal values −3.48, −2.39 and −2.18).", "Static permittivity, with the ions free and the cell held: 32.5 along b, and from 28.8 to 30.8 in the plane of a and c, with a mean of 30.7. Of the 25.9 that the ions add to the mean, 6.32 comes from the vibration at 160 cm⁻¹ (kinetic energy 50% O, 35% La and 11% Ti), 5.34 from that at 164 cm⁻¹ (56% O and 31% La) and 5.00 from that at 174 cm⁻¹ (51% O, 32% La and 12% Ti). The lowest vibration that adds 0.1 or more is at 101 cm⁻¹ (89% La), and adds 0.24. The polar vibrations' mean frequency, weighted by what each adds and taken over inverse squares, is 189 cm⁻¹.", "Optical vibrations at Γ, without the longitudinal shift, run from 85 to 722 cm⁻¹, and number 57. The lowest one's kinetic energy is 84% La and 16% O, and the highest one's 100% O. With the field that a long polar wave brings, the polar vibrations reach 694 cm⁻¹ at most, so the highest frequency is still the 722 of one that isn't polar."]}, "run_times": {"this_calculation": ["Our DFT code, r²SCAN+rVV10 finite-difference Γ-point phonons with their ground state (20 atoms, 36 k-points): 26 min on 16 vCPUs (AMD EPYC).", "Our DFT code, r²SCAN DFPT permittivity and Born charges with their ground state (20 atoms, 36 k-points, 144-point k-mesh for the field's response in a reduced basis): 85 s on 16 vCPUs (AMD EPYC).", "Together these used 7.3 vCPU-hours."]}}